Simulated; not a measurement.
{"formula": "Tl4ScBr7", "space_group": "C2/m", "property": "relaxed structure and formation energy", "method": {"name": "r²SCAN+rVV10", "program": "our DFT code"}, "notes": ["A learned potential took the relaxation's first steps, and DFT finished it. No distortion of lower symmetry was looked for, except any that an order of spins or orbitals brings, so the crystal may be unstable against one.", "The values with spin–orbit coupling rest on a further run, with no atom moved. All the others leave it out. In our tests on six compounds, our DFT code and VASP differed by 0.01 eV per atom on average in the coupling's effect on the formation energy.", "The hull is built from a list of measured and predicted phases of these elements, in the same method. Most of those were relaxed by a learned potential and then loosely by DFT, which in a few left the potential's cell as it was.", "In our tests the cohesive energies of 22 transition metals missed by 0.4 eV per atom on average, and a compound carries its elements' errors in proportion.", "Without spin–orbit coupling, which lowers free atoms of Tl, Pb, Bi and Po, the cohesive energy is too high.", "A label such as Tl1 counts that element's sites, in the structure's order.", "Our list of phases has no other structure of this formula, so none was compared.", "The gap of a halide in r²SCAN+rVV10 is typically 25 to 35% too narrow, by our tests."], "structure": {"cell": {"a": 20.712, "b": 5.284, "c": 7.511, "beta": 105.37}, "sites": [["Tl", "4i", 0.3142, 0, 0.7646], ["Tl", "4i", 0.4216, 0, 0.361], ["Sc", "2a", 0, 0, 0], ["Br", "2b", 0, 0.5, 0], ["Br", "4i", 0.0715, 0, 0.346], ["Br", "4i", 0.1133, 0, 0.9023], ["Br", "4i", 0.2754, 0, 0.3218]], "relaxed_in": "r²SCAN+rVV10", "before_relaxation": {"source": "a calculated one from the Alexandria database", "space_group": "C2/m", "cell": {"a": 22.19, "b": 5.295, "c": 7.91, "beta": 107.4}, "sites": [["Tl", "4i", 0.3115, 0, 0.7469], ["Tl", "4i", 0.4191, 0, 0.357], ["Sc", "2a", 0, 0, 0], ["Br", "2b", 0, 0.5, 0], ["Br", "4i", 0.068, 0, 0.3388], ["Br", "4i", 0.1072, 0, 0.9129], ["Br", "4i", 0.279, 0, 0.3241]]}}, "values": {"formation_energy_eV_per_atom": -1.256, "energy_above_hull_meV_per_atom": 50, "cohesive_energy_eV_per_atom": 3.26, "band_gap_eV": 2.39, "gap_is_direct": false, "least_direct_gap_eV": 2.58, "density_g_per_cm3": 5.96, "volume_Å3_per_atom": 33.03, "magnetic_order": "none", "formation_energy_with_spin_orbit_eV_per_atom": -1.2, "band_gap_with_spin_orbit_eV": 2.36, "least_direct_gap_with_spin_orbit_eV": 2.55, "dimensions_of_bonding": 3, "is_polar": false, "nearest_neighbours_Å": {"Sc–Br": 2.63, "Tl–Br": 2.96}, "neighbours": {"Tl1": "8 Br (3 at 3.19 to 3.21 and 5 at 3.68 to 3.79 Å) [2 more Br at 4.47 to 4.55 Å]", "Tl2": "6 Br at 2.96 to 3.51 Å and 1 Tl at 3.36 Å [2 more Br at 4.10 Å]", "Sc": "6 Br (2 at 2.63 and 4 at 2.64 Å) [ScBr₆ octahedron]", "Br1": "2 Sc at 2.64 Å (180° apart) and 4 Tl (2 at 3.51 and 2 at 3.79 Å)", "Br2": "1 Sc at 2.63 Å and 4 Tl (2 at 3.42 and 2 at 3.78 Å)", "Br3": "1 Sc at 2.64 Å and 4 Tl (2 at 3.26 and 2 at 3.68 Å)", "Br4": "4 Tl (1 at 2.96, 2 at 3.19 and 1 at 3.21 Å)"}, "lowest_mixture_of_other_formulas": [{"formula": "Tl3ScBr6", "space_group": "P4_2/m", "share_of_atoms": 0.833, "formation_energy_eV_per_atom": -1.377, "structure_is_by_analogy": true}, {"formula": "TlBr", "space_group": "Pm-3m", "share_of_atoms": 0.167, "formation_energy_eV_per_atom": -0.954, "structure_is_from": "the Materials Project"}], "energy_above_that_mixture_meV_per_atom": 50}, "notes_on_the_results": {"notes": ["Through its 8 Br, Tl1 shares faces with 4 Tl and 2 Sc, edges with 2 Tl, and corners with 8 Tl. Through its 6 Br, Tl2 shares faces with 2 Tl, edges with 2 Tl and 2 Sc, and corners with 8 Tl (Tl–Br–Tl 105 to 180°) and 2 Sc. Through its 6 Br, Sc shares faces with 4 Tl, edges with 4 Tl, and corners with 4 Tl and 2 Sc (Sc–Br–Sc 180°).", "The crystal's strongest bonds, judged by their lengths, formed layers before its relaxation, and now form a three-dimensional network. A bond that joins them, Tl–Tl, has shortened from 3.63 to 3.36 Å.", "The formation energy is relative to hcp Tl, hcp Sc (ferromagnetic in r²SCAN+rVV10, unlike the real metal; the moments lower that metal by about 40 meV per Sc atom) and solid Br₂.", "No moments survive from a start with parallel spins.", "The band gap is indirect, from a point near k = (0, 0.44, 0) to the zone-boundary point k = (1, 0, 0). The least direct gap lies at Γ. Here k is in the reciprocal axes of the conventional cell."], "on_the_method": {"known_error": "On compounds with a large volume per atom in our tests, it missed measured formation enthalpies by 0.06 eV per atom and volumes by 1.7% on average. Its competing phases and elements may have used any of our builds. Put on one zero, their energies agreed within 0.13 meV per atom in nine of ten, but about one magnetic run in fifty ended in another state."}}, "run_times": {"relaxation_and_ground_state": ["The learned potential PET-MAD, first guess at the structure, which DFT may not use (12 atoms): 11 s on 4 vCPUs (Intel Xeon).", "Our DFT code, r²SCAN+rVV10 single point, 2 runs (12 atoms): 8 s (15 k-points) and 20 s (24 k-points, spin-polarised) on 4 vCPUs (Intel Xeon).", "Our DFT code, r²SCAN+rVV10 relaxation, 2 runs (12 atoms): 11 s (24 k-points, 8 steps) and 16 s (135 k-points, 2 steps) on 16 vCPUs (Intel Xeon).", "Our DFT code, r²SCAN+rVV10 single point with band energies, 2 runs (12 atoms, 30 k-points): 11 s (bands at 43 k-points) and 12 s (bands at 59 k-points) on 16 vCPUs (Intel Xeon).", "Our DFT code, r²SCAN+rVV10+SOC single point with band energies (12 atoms, 15 k-points, bands at 12 k-points): 7 s on 16 vCPUs (AMD EPYC).", "Together these used 18 vCPU-minutes."]}}